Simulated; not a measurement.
{"formula": "ScNiAs", "space_group": "F-43m", "property": "dielectric response", "method": {"name": "r²SCAN perturbation theory, at 0 K", "program": "dft", "known_error": "In our tests against measurements, in r²SCAN, electronic permittivities over 5, in transition metals' compounds, were typically 16% too high (12 crystals), and static ones under 20 in those compounds were 13% off (10, mostly measured at room temperature)."}, "notes": ["In our tests on crystals that have gaps under 1.5 eV and no Pb or Bi, the electronic permittivity was up to 40% off.", "The indices and the reflectance, at normal incidence, hold well below the gap and above the vibrations, and the polarisability is by Clausius and Mossotti's relation.", "The listed frequencies are harmonic, at Γ and transverse, with each degenerate set given once. Stability away from Γ wasn't calculated.", "The static permittivity is for a cell that keeps its shape, so it leaves out any part from a piezoelectric strain."], "caution": "Some of these results are doubtful; see the notes after them.", "structure": {"cell": {"a": 5.793}, "sites": [["Sc", "4a", 0, 0, 0], ["Ni", "4c", 0.25, 0.25, 0.25], ["As", "4b", 0.5, 0.5, 0.5]], "relaxed_in": "r²SCAN", "starting_structure": "a calculated one from the Open Quantum Materials Database"}, "values": {"static_permittivity": 19.6, "electronic_permittivity": 16.0, "ionic_permittivity": 3.61, "refractive_index": 4.0, "principal_refractive_indices": [3.999, 3.999, 3.999], "birefringence": 0.0, "reflectance_below_the_gap": 0.36, "electronic_polarisability_Å3_per_formula_unit": 9.67, "static_permittivity_tensor": [[19.6, 0, 0], [0, 19.6, 0], [0, 0, 19.6]], "electronic_permittivity_tensor": [[16.0, 0, 0], [0, 16.0, 0], [0, 0, 16.0]], "born_charges_e": [{"site": "Sc", "mean": 2.37}, {"site": "Ni", "mean": -2.46}, {"site": "As", "mean": 0.09}], "infrared_active_frequencies_cm-1": [210, 267], "permittivity_that_each_adds": [0.94, 2.66], "other_optical_frequencies_cm-1": [], "highest_polar_longitudinal_frequency_cm-1": 290}, "ground_state": {"method": "r²SCAN", "program": "dft", "energy_above_hull_meV_per_atom": 7, "magnetic_order": "none"}, "notes_on_the_results": {"notes": ["The k-mesh may be coarse for the vibrations. It wasn't refined further, since a small error in their forces would change the static permittivity by under 4%.", "The least direct gap is only 1.35 eV in r²SCAN, whose gaps are usually too narrow, so the electronic permittivity and the figures that grow with it may be too large. In our tests r²SCAN's ε∞ was 7% above measurement in GaAs, but 29% in Cu₂O, whose band edge has d states.", "Of the 3.61 that the ions add to the mean permittivity, 2.66 comes from the vibration at 267 cm⁻¹ (kinetic energy 74% Sc and 17% Ni) and 0.94 from that at 210 cm⁻¹ (50% Ni and 49% As). The polar vibrations' mean frequency, weighted by what each adds and taken over inverse squares, is 248 cm⁻¹.", "The lowest optical vibration's kinetic energy is 50% Ni and 49% As, and the highest one's 74% Sc and 17% Ni.", "The remaining notes are on the crystal's structure and ground state.", "The crystal lies 7 meV per atom above another structure of this formula, one built by analogy with a form of ScNiP, in space group Pnma.", "At its size, the gap in r²SCAN is typically 20 to 40% too narrow, by our tests, and can be under half the real one."]}, "run_times": {"this_property": ["r²SCAN DFPT Γ-point phonons, permittivity and Born charges with their ground state (3 atoms, 432 k-points, further k-points of its own for the field's response): 21 s on 4 vCPUs (Intel Xeon)."]}}